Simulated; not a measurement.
{"formula": "KDyS2", "space_group": "R-3m", "property": "point defect", "of": {"defect": "interstitial S"}, "method": {"name": "HSE06 supercell at one k-point, with the atoms held where r²SCAN+rVV10 left them after a search in PBEsol, and corrected for its size", "program": "VASP 6.6.1, with our DFT code for the band gap and the permittivities, and pydefect 0.10.1 for the correction"}, "notes": ["Charges from +4 to −2 were calculated, in a supercell of 48 atoms whose images lie 11.1 Å apart. There, at one mean-value k-point, away from Γ, VASP relaxed 23 defect structures with PBEsol, and then, with r²SCAN+rVV10, the best at each charge that the defect held. A relaxation stops, often at its first step in the second functional, once it is predicted to gain under 4 meV more in the first or 8 meV in the second, and that gain is counted. One that runs out of steps may have up to 50 meV left. The size correction (after Kumagai and Oba) uses a static permittivity of 6.9 to 13.2 by axis.", "Only its likeliest places were calculated, so a lower one may have been missed. Only the nearest neighbours are listed, so longer bonds may be left out.", "The remaining notes are on the crystal's structure and ground state.", "Dy is calculated as trivalent, with its 4f electrons held in the core, so their moment and levels are left out. Its PAW file is pslibrary's, regenerated with an added f projector that was set by agreement with VASP.", "The gap in r²SCAN+rVV10 is usually too narrow, but the 4f levels that are left out, above all Pr's and Tb's, can really lie inside a wide gap, and make the real one narrower still."], "caution": "Some of these results are doubtful; see the notes after them.", "values": {"host_band_gap_eV": 3.22, "stable_charges": [2, 0, -2], "further_charges_may_be_stable": true, "transition_levels": [{"charges": "+2/0", "above_valence_band_eV": 0.45, "below_conduction_band_eV": 2.76}, {"charges": "0/-2", "above_valence_band_eV": 3.09, "below_conduction_band_eV": 0.13}]}, "structure": {"cell": {"a": 4.016, "c": 21.791}, "sites": [["K", "3a", 0, 0, 0], ["Dy", "3b", 0, 0, 0.5], ["S", "6c", 0, 0, 0.2347]], "relaxed_in": "r²SCAN+rVV10", "starting_structure": "a measured one from the Crystallography Open Database"}, "ground_state": {"method": "r²SCAN+rVV10", "program": "our DFT code", "energy_above_hull_meV_per_atom": 0, "magnetic_order_without_4f_moments": "none"}, "notes_on_the_results": {"notes": ["VASP then ran HSE06 on six of the defect's structures and on the perfect cell, with the atoms held. Those are the states that were stable in r²SCAN or might become so, and the hybrid hasn't tested any other charge. The valence-band top is the perfect cell's highest level, moved by r²SCAN's step from its k-point to the true top, and the gap of 3.2 eV is HSE06's by our DFT code. The 4f electrons of Dy are held in the core, so any band edge, level or trapping that they would bring is left out.", "As the Fermi level rises through the gap, the defect's charge goes from +2 to 0, then −2. (+2/0) lies 0.45 eV above the valence-band top and 2.76 eV below the conduction-band bottom. It takes more than one electron at once, but there the charge +1 lies 0.09 eV higher, so near that a negative U isn't shown. (0/−2) lies 3.09 eV above the valence-band top and 0.13 eV below the conduction-band bottom. It takes more than one electron at once (negative U), and there the charge −1 lies 0.61 eV higher.", "Counting from the valence-band top, the study from r²SCAN+rVV10's energies, in the same gap, has (+2/+1) at 0.38 eV; (+1/0) at 0.46 eV; (0/−2) at 3.05 eV.", "At a charge of −2, it has 3 Dy at 2.58 Å, 1 K at 2.69 Å and 3 S at 2.79 to 2.82 Å. At a charge of 0, it has 1 S at 2.07 Å, and one S atom has moved 1.1 Å away from it. At a charge of +2, it has 2 S at 2.09 Å.", "That near the conduction-band bottom, and at so high a charge, (0/−2) may not lie in the gap at all, given the error of the correction for the cell's size.", "HSE06 often makes so wide a gap too narrow, by a few tenths of an eV or, in the widest, by over 2 eV, so levels may lie further from one edge or both than is given, and one just inside the true gap may be missed.", "The remaining notes are on the crystal's structure and ground state.", "Learned potentials relaxed some other structures of this formula and put them higher, and DFT didn't calculate them, so one may still be lower."], "on_the_method": {"known_error": "This sort of defect wasn't checked systematically, but donors' levels deeper than 0.1 eV were 0.3 eV from measured ones on average, and anion vacancies' 0.5 eV."}}, "run_times": {"this_property": ["Our DFT code, r²SCAN single point, 2 runs (4 atoms): 6 s (108 k-points) and 8 s (400 k-points) on 4 vCPUs (AMD EPYC).", "Our DFT code, r²SCAN single point with band energies, 3 runs (4 atoms): from 6 s (108 k-points, bands at 8 k-points) to 8 s (108 k-points, bands at 68 k-points) on 4 vCPUs (AMD EPYC), summing to 20 s.", "Our DFT code, HSE06 single point (4 atoms, 108 k-points): 11 s on 16 vCPUs (AMD EPYC).", "Our DFT code, r²SCAN DFPT Γ-point phonons, permittivity and Born charges with their ground state (4 atoms, 108 k-points, 256-point k-mesh for the field's response in a reduced basis, 400-point k-mesh for the sum of the electric susceptibility): 2.8 min on 4 vCPUs (AMD EPYC).", "pydefect, finite-size charge corrections, 36 runs: 2 to 3 s each on 4 vCPUs (AMD EPYC), summing to 81 s.", "Its runs, timed or not, include those on the perfect crystal, and the semilocal search for the defect's structures."]}}